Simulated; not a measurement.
{"formula": "C8H11Cl2NPtSe", "space_group": "P-1", "property": "band gap", "method": {"name": "HSE06, without phonons or spin–orbit coupling, but for the values that name the coupling", "program": "dft", "known_error": ""}, "notes": ["If this gap lies between the filled and the empty d levels of Pt, excitations within that shell can absorb light far below it.", "The change that spin–orbit coupling makes to the gap is from HSE06 made self-consistent with it.", "Coordinates of k are in the reciprocal axes of the conventional cell."], "values": {"band_gap_eV": 3.81, "gap_type": "indirect, but nearly direct", "valence_top_at": "zone-boundary point k = (0.5, 0.5, 0.5)", "conduction_bottom_at": "zone-boundary point k = (0.5, 0, 0.5)", "least_direct_gap_eV": 3.83, "least_direct_gap_at": "zone-boundary point k = (0.5, 0, 0.5)", "band_gap_with_spin_orbit_eV": 3.69, "least_direct_gap_with_spin_orbit_eV": 3.71}, "structure": {"cell": {"a": 7.786, "b": 8.266, "c": 8.37, "alpha": 84.02, "beta": 87.61, "gamma": 86.13}, "sites": [["N", "2i", 0.25, 0.3233, -0.0081], ["H", "2i", 0.0403, 0.8829, 0.2095], ["H", "2i", -0.0003, 0.4053, 0.7001], ["H", "2i", 0.1239, 0.349, 0.9634], ["H", "2i", 0.1356, 0.8983, 0.6622], ["H", "2i", 0.1658, 0.1438, 0.1668], ["H", "2i", 0.216, 0.4802, 0.4836], ["H", "2i", 0.2493, 0.0678, -0.0127], ["H", "2i", 0.3238, 0.3293, 0.8873], ["H", "2i", 0.3462, 0.9705, 0.4451], ["H", "2i", 0.4621, 0.0052, 0.2106], ["H", "2i", 0.4531, 0.8542, 0.9444], ["Pt", "2i", 0.3238, 0.5003, 0.1232], ["C", "2i", 0.0549, 0.1474, 0.6958], ["C", "2i", 0.0771, 0.3106, 0.6445], ["C", "2i", 0.1529, 0.0259, 0.6243], ["C", "2i", 0.197, 0.3532, 0.5224], ["C", "2i", 0.268, 0.1553, 0.0738], ["C", "2i", 0.2729, 0.0669, 0.5011], ["C", "2i", 0.293, 0.2304, 0.4508], ["C", "2i", 0.4428, 0.1255, 0.1452], ["Se", "2i", 0.4714, 0.293, 0.2914], ["Cl", "2i", 0.1638, 0.6902, 0.9514], ["Cl", "2i", 0.4118, 0.7, 0.2714]], "relaxed_in": "r²SCAN+rVV10", "starting_structure": "a measured one from the Crystallography Open Database"}, "ground_state": {"method": "r²SCAN+rVV10", "program": "dft", "energy_above_hull_meV_per_atom": 164, "band_gap_eV": 2.71, "band_gap_with_spin_orbit_eV": 2.57, "magnetic_order": "none"}, "run_times": {"this_property": ["HSE06 single point with band energies (48 atoms, 3×3×3 k-mesh, bands at 8 k-points): 42 s on 32 vCPUs (Intel Xeon).", "HSE06 single point with band energies (48 atoms, 8 k-points, bands at 2 k-points): 19 s on 16 vCPUs (Intel Xeon).", "HSE06+SOC single point with band energies (48 atoms, 8 k-points, bands at 2 k-points): 3.4 min on 32 vCPUs (Intel Xeon).", "Together these used 2.3 vCPU-hours."]}}